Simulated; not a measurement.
{"formula": "HgSO4", "space_group": "Pmn2_1", "property": "relaxed structure and ground state", "method": {"name": "r²SCAN", "program": "VASP 6.6.1", "in_general": "The crystal is relaxed with density functional theory in VASP, a plane-wave PAW code, using r²SCAN, a meta-GGA functional, with spin. DFT starts from a learned potential's guess (PET-MAD or PET-OMat) where that lies near the starting structure, and from the starting structure too where the guess goes far. A few collinear magnetic orders are tried wherever a moment survives, and the relaxation keeps the starting symmetry unless such an order lowers it. All this is at 0 K, for perfectly ordered crystals, without zero-point energy, spin–orbit coupling, a Hubbard U or long-range dispersion forces. VASP gives the energies, forces and stresses, and our own optimiser moves the atoms and the cell, with the stress corrected for the finite cutoff."}, "structure": {"cell": {"a": 6.622, "b": 4.797, "c": 4.848}, "sites": [["Hg", "2a", 0, 0.1777, 0], ["S", "2a", 0, 0.6777, 0.4891], ["O", "2a", 0, 0.3746, 0.4349], ["O", "2a", 0, 0.7155, 0.7906], ["O", "4b", 0.1773, 0.8145, 0.3568]], "relaxed_in": "r²SCAN", "starting_structure": "a measured one from the Crystallography Open Database", "before_relaxation": {"space_group": "Pmn2_1", "cell": {"a": 6.572, "b": 4.778, "c": 4.812}, "sites": [["Hg", "2a", 0, 0.1724, 0], ["S", "2a", 0, 0.6745, 0.4944], ["O", "2a", 0, 0.3709, 0.432], ["O", "2a", 0, 0.7124, 0.7893], ["O", "4b", 0.1791, 0.8104, 0.3561]]}}, "values": {"volume_Å3_per_atom": 12.83, "density_g_per_cm3": 6.4, "formation_energy_eV_per_atom": -1.131, "cohesive_energy_eV_per_atom": 3.56, "band_gap_eV": 1.98, "least_direct_gap_eV": 2.42, "magnetic_order": "none"}, "measured": ["Measured at an unlisted temperature: a = 6.572 Å, b = 4.778 Å and c = 4.812 Å (Zeitschrift für Kristallographie 153, 121, 1980; COD 8103528). The relaxed volume is 1.9% larger. In the measured cell, the relaxed fractional coordinates put every atom within 0.03 Å of its measured place."], "notes_on_the_results": {"notes": ["Relaxed HgSO₄: space group Pmn2_1, 12 atoms in the primitive cell, 12.83 Å³ per atom, 6.40 g/cm³", "Neighbours: Hg has 7 O at 2.25 to 2.77 Å [1 more O at 2.90 Å]. S has 4 O (1 at 1.47, 1 at 1.48 and 2 at 1.49 Å). O1 has 1 S at 1.48 Å and 1 Hg at 2.31 Å (S–O–Hg 124°). O2 has 1 S at 1.47 Å and 2 Hg at 2.44 and 2.77 Å. O3 has 1 S at 1.49 Å and 2 Hg at 2.25 and 2.72 Å.", "Formation energy: −1.131 eV per atom, from solid Hg (space group R-3m), orthorhombic S₈ (space group Fddd) and O₂ molecules.", "Cohesive energy: 3.56 eV per atom, from free atoms. The elements' own are Hg 0.45, S 2.93, O 2.81.", "Magnetism: no moments survive from a start with parallel spins.", "Band gap (r²SCAN): 1.98 eV, indirect, from the zone-boundary point k = (0.5, 0, 0.5) to Γ. The least direct gap is 2.42 eV, at Γ. Here k is in the reciprocal axes of the conventional cell."]}, "run_times": {"this_calculation": ["VASP, r²SCAN single point (12 atoms, 36 k-points, spin-polarised, light settings): 1.8 min on 4 vCPUs (AMD EPYC).", "The learned potential PET-OMat, finite-difference Hessian to precondition DFT's relaxation, 3 runs (12 atoms): 9 to 10 s each on 4 vCPUs (AMD EPYC), summing to 29 s.", "VASP, r²SCAN relaxation, 2 runs (12 atoms, 36 k-points, 3 steps): 3.0 to 3.3 min each on 4 vCPUs (AMD EPYC).", "VASP, r²SCAN relaxation (12 atoms, 144 k-points, 3 steps): 2.0 min on 16 vCPUs (AMD EPYC).", "VASP, r²SCAN single point with band energies (12 atoms, 72 k-points, bands at 141 k-points): 6.3 min on 4 vCPUs (AMD EPYC).", "Together these used 92 vCPU-minutes."]}}